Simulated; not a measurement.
{"formula": "Sn3GeTe4", "space_group": "R3m", "property": "refractive index and optical absorption", "method": {"name": "r²SCAN with spin–orbit coupling, by independent particles, with the shift that would give HSE06's gap without the coupling, and without excitons, local fields or phonons", "program": "dft"}, "notes": ["Optical spectrum by independent particles, in the DFT code with r²SCAN and spin–orbit coupling, on the structure that r²SCAN+rVV10 relaxed, without excitons, local fields or phonons. Each transition is smeared by 0.1 eV, which limits how well an onset is placed.", "The remaining notes are on the crystal's structure and ground state.", "The ground state's two gaps alone don't show whether spin–orbit coupling has inverted the bands.", "With spin–orbit coupling a gap in r²SCAN+rVV10 is usually too narrow, unless the bands are inverted, so it needn't be nearer the real one than the gap without."], "caution": "Some of these results are doubtful; see the notes after them.", "values": {"refractive_index_at_589_nm": null, "onset_of_direct_absorption_at_1_per_μm_eV": null}, "structure": {"cell": {"a": 8.819, "c": 11.111}, "sites": [["Sn", "9b", 0.1669, 0.8331, 0], ["Ge", "3a", 0, 0, 0.6442], ["Te", "3a", 0, 0, 0.1822], ["Te", "9b", 0.1613, 0.8387, 0.518]], "relaxed_in": "r²SCAN+rVV10", "starting_structure": "an ordered model of a disordered alloy, made by putting other elements into a structure from the Materials Project or the Crystallography Open Database and relaxing it with the learned potential PET-OMat"}, "ground_state": {"method": "r²SCAN+rVV10", "program": "dft", "energy_above_hull_meV_per_atom": 19, "magnetic_order": "none"}, "notes_on_the_results": {"notes": ["Since the unshifted direct gap with the coupling is so narrow, none of the figures in these notes is given as a value.", "Every transition is moved up by 0.08 eV, which without the coupling would make the least direct gap 0.33 eV, as in HSE06. The coupling narrows r²SCAN's least direct gap by 0.17 eV, to 0.09 eV, which the shift makes 0.16 eV. It narrows r²SCAN's band gap by 0.17 eV, and the same change turns the 0.33 eV in HSE06 into 0.16 eV.", "Averaged over polarisations, absorption reaches 1 per μm (10⁴ cm⁻¹) at 0.34 eV, which is 0.18 eV above the band gap of 0.16 eV, and 10 per μm at 0.82 eV. At 589 nm (2.10 eV) it is 117 per μm.", "Some polarisation reaches 1 per μm at 0.30 eV, and at 0.44 eV all of them do, a spread of 0.14 eV. By axis, it is first reached at 0.44 eV across c and 0.30 eV along c.", "Up to 7 eV, the mean ε₂ has peaks of 55 at 1.9 eV and 5.1 at 6.0 eV.", "With the ions held, the mean permittivity is 41.52 in the static limit, for a long-wave index of 6.44 and a birefringence of 0.206. At 589 nm the mean refractive index is 4.43 (4.30 across c and 4.69 along c), with a birefringence of 0.388. That photon's energy lies above the direct gap, so the index there is the real part of a complex one, and can change fast with the wavelength. The mean index doesn't rise from 656 nm to 486, where it is 5.75 and 2.57, so it has no Abbe number.", "Sunlight (AM1.5G) offers 69.0 mA/cm² above the band gap of 0.16 eV, of which a film 500 nm thick on a mirror, with no reflection at its front, absorbs 67.8. With only the radiative loss of a perfect absorber with that gap, the film's efficiency would be 0.7%.", "Without the coupling, by the same functional and shift, absorption would reach 1 per μm at 0.51 eV, which is 0.18 eV above its band gap of 0.33 eV; at 589 nm the absorption would be 125 per μm and the index 4.54; the film's efficiency would be 6.2%.", "The coupling could be strong enough here to have inverted the bands, which this crystal's symmetry wouldn't show. If it has, this isn't an ordinary insulator's spectrum. With the coupling the unshifted direct gap is under 0.15 eV. In this sum one k-point at so narrow a gap stands for its whole cell of the mesh, or is missed, so the absorption near the edge and the permittivity can be out several times over.", "The remaining notes are on the crystal's structure and ground state.", "In r²SCAN+rVV10, a gap as narrow as this crystal's is often half the real one, or less."], "on_the_method": {"known_error": "Our tests don't cover a spectrum that fails its checks."}}, "run_times": {"this_property": ["r²SCAN single point, 2 runs (8 atoms): 5 s (50 k-points) and 26 s (175 k-points) on 4 vCPUs.", "r²SCAN single point with band energies, 2 runs (8 atoms, 108 k-points): 7 s (bands at 3 k-points) and 17 s (bands at 70 k-points) on 4 vCPUs (Intel Xeon).", "r²SCAN single point with band energies (8 atoms, 108 k-points, bands at 40 k-points): 6 s on 16 vCPUs (AMD EPYC).", "HSE06 single point with band energies, 3 runs (8 atoms, 54 k-points): from 27 s (bands at 3 k-points) to 33 s (bands at 2 k-points) on 16 vCPUs (AMD EPYC), summing to 87 s.", "r²SCAN+SOC single point with band energies (8 atoms, 54 k-points, with a search for the band edges over many further k-points): 11 s on 16 vCPUs (AMD EPYC).", "r²SCAN+SOC ground state and band symmetries (8 atoms, 4×4×4 k-mesh): 27 s on 16 vCPUs (AMD EPYC).", "r²SCAN+SOC single point with independent-particle optics (8 atoms, 175 k-points, 4,725-point k-mesh for the optics, 88 empty bands): 17 min on 32 vCPUs (AMD EPYC).", "r²SCAN single point with independent-particle optics (8 atoms, 175 k-points, 4,725-point k-mesh for the optics, 44 empty bands): 3.0 min on 16 vCPUs (AMD EPYC).", "r²SCAN single point with independent-particle optics (8 atoms, 128 k-points, 44 empty bands): 48 min on 4 vCPUs (AMD EPYC).", "Together these used 13 vCPU-hours."]}}